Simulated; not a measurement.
{"formula": "Sr3B6O11F2", "space_group": "P2_1", "property": "point defect", "of": {"defect": "interstitial H"}, "method": {"name": "r²SCAN supercell at one k-point, searched from several starting structures in PBEsol, corrected for its size, and set against HSE06's band edges", "program": "VASP 6.6.1, with our DFT code for the band edges and the permittivity, and pydefect 0.10.1 for the correction", "known_error": "Hydrogen's levels were 0.07 eV from measured ones on average in eight semiconductors, though in wide gaps it came out deep where a shallow state is also seen; formation energies were 0.5 eV off for Schottky and Frenkel pairs, nearly all in halides, and a like calculation of neutral oxygen vacancies was 0.8 eV off."}, "notes": ["Charges from +1 to −1 were calculated, in a supercell of 88 atoms whose images lie 10.2 Å apart. There, at one mean-value k-point, away from Γ, VASP relaxed 13 defect structures with PBEsol, and then, with r²SCAN, the best at each charge that the defect held. A relaxation stops, often at its first step in the second functional, once it is predicted to gain under 4 meV more in the first or 8 meV in the second, and that gain is counted. One that runs out of steps may have up to 50 meV left. The size correction (after Kumagai and Oba) uses a static permittivity of 7.3 to 8.6 by axis.", "Only its likeliest places were calculated, so a lower one may have been missed. Only the nearest neighbours are listed, so longer bonds may be left out. HSE06 often makes so wide a gap too narrow, by a few tenths of an eV or, in the widest, by over 2 eV, so levels may lie further from one edge or both than is given, and one just inside the true gap may be missed. The edges' error also passes into the formation energies of charged states, and of those with a shallow or localised carrier.", "The remaining notes are on the crystal's structure and ground state.", "The gap in r²SCAN is typically 20 to 30% too narrow, by our tests."], "structure": {"cell": {"a": 6.386, "b": 8.251, "c": 9.391, "beta": 101.55}, "sites": [["Sr", "2a", 0.0192, 0, 0.2369], ["Sr", "2a", 0.4354, 0.6391, 0.4683], ["Sr", "2a", 0.4536, 0.1555, 0.9474], ["B", "2a", 0.0094, 0.3154, 0.4439], ["B", "2a", 0.0698, 0.6382, 0.1436], ["B", "2a", 0.1044, 0.8607, 0.9369], ["B", "2a", 0.1078, 0.0988, 0.6272], ["B", "2a", 0.27, 0.3782, 0.2101], ["B", "2a", 0.3289, 0.8543, 0.7334], ["O", "2a", 0.0135, 0.1935, 0.7277], ["O", "2a", 0.0518, 0.4772, 0.4487], ["O", "2a", 0.0779, 0.0367, 0.9571], ["O", "2a", 0.0881, 0.292, 0.1628], ["O", "2a", 0.136, 0.7843, 0.079], ["O", "2a", 0.1622, 0.2111, 0.5148], ["O", "2a", 0.1809, 0.7518, 0.6281], ["O", "2a", 0.2726, 0.5435, 0.2003], ["O", "2a", 0.2959, 0.8265, 0.8785], ["O", "2a", 0.3075, 0.0237, 0.692], ["O", "2a", 0.4518, 0.295, 0.2727], ["F", "2a", 0.3357, 0.4404, 0.9021], ["F", "2a", 0.3722, 0.9209, 0.3884]], "relaxed_in": "r²SCAN", "starting_structure": "a measured one from the Crystallography Open Database"}, "values": {"host_band_gap_eV": 7.24, "stable_charges": [1, -1], "transition_levels": [{"charges": "+1/-1", "above_valence_band_eV": 3.77, "below_conduction_band_eV": 3.47}], "formation_energy_with_fermi_level_at_valence_band_top_eV": {"+1": -1.94, "-1": 5.61}, "formation_energy_with_fermi_level_in_mid_gap_eV": 1.68, "growth_for_these_energies": {"favours_the_defect": "most", "chemical_potentials_from_elements_at_0_K_eV": {"H": -0.71}, "in_equilibrium_with": ["H₂ gas at 1000 K and 1 bar"]}}, "ground_state": {"method": "r²SCAN", "program": "our DFT code", "energy_above_hull_meV_per_atom": 0, "magnetic_order": "none"}, "notes_on_the_results": {"notes": ["Aligned by the mean electrostatic potential, HSE06's valence-band top lies 0.88 eV below r²SCAN's, and its conduction-band bottom 0.27 eV above r²SCAN's, whose gap is 6.10 eV with the supercell's settings. Unless it is said below, a deep level stays put while those edges move, so its depth changes by that edge's shift.", "The level (+1/−1) takes more than one electron at once (negative U), and there the charge 0 lies 1.52 eV higher.", "At a charge of +1, it has 2 F at 1.12 to 1.18 Å, and one F atom has moved 0.8 Å towards it. At a charge of −1, it has 1 B at 1.23 Å.", "With the Fermi level at the valence-band top, the formation energy is 3.36 eV at a charge of 0. By these runs that charge is never stable.", "H₂ is taken as no richer than at 1000 K and 1 bar, and all else is at 0 K. Steam and hydrogen's other gaseous compounds are counted only as solids at 0 K, so in a crystal that hydrogen reduces easily the true formation energy is higher. With the Fermi level less than 1.94 eV above the valence-band top, or less than 1.63 eV below the conduction-band bottom, its energy is below zero, so it would form until it had pushed the Fermi level back."]}, "run_times": {"this_property": ["Our DFT code, r²SCAN single point (44 atoms, 24 k-points): 37 s on 4 vCPUs (Intel Xeon 6975P-C).", "Our DFT code, HSE06 single point (44 atoms, 12 k-points): 64 s on 16 vCPUs (AMD EPYC).", "Our DFT code, r²SCAN single point with band energies (44 atoms, 36 k-points, bands at 4 k-points): 10 s on 16 vCPUs (AMD EPYC).", "Our DFT code, r²SCAN DFPT Γ-point phonons, permittivity and Born charges with their ground state (44 atoms, 24 k-points, further k-points of its own for the field's response): 3.6 min on 16 vCPUs (AMD EPYC).", "pydefect, finite-size charge corrections, 13 runs: 2 to 3 s each on 4 vCPUs (AMD EPYC), summing to 33 s.", "Its runs, timed or not, include those on the perfect crystal, and any on an element, but not those behind its hull of competing phases."]}}